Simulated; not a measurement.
{"film": "Mo3Si", "face": "Mo₃Si(110)", "precursor": "MoF5", "co_reactants": ["SiH3N(CH3)2"], "about": "A calculated cycle of thermal atomic layer deposition (ALD), in growth on one face of the film itself, so it says nothing of nucleation on another material. Its values are calculated, and use a measurement only where they say so. The precursor and the process may never have been tried, and volatility wasn't calculated. * marks an adsorbed species, (g) a gas and (s) a solid. Formulas show which atoms are joined, and no multiple bonds.", "caveat": "In rev-vdW-DF2's tests of this slab with Cl, CO and an adatom, a finer k-mesh than the energies' moved an energy of adsorption by up to 0.008 eV (0.5%), a wider cell (where the site was the same) by 0.005 eV (0.3%), and more held layers by 0.05 eV (3.1%), where the percentages are of those energies' mean size.", "series": ["Thermal ALD on Mo₃Si(110) with SiH3N(CH3)2, in which the metal's precursor changes", "Thermal ALD on Mo₃Si(110) from MoF5, in which the co-reactant changes", "Thermal ALD from MoF5 and SiH3N(CH3)2, in which the film or its face changes"], "conditions": "MoF5 at 10 Pa for 2 s, then SiH3N(CH3)2 at 100 Pa for 10 s, each followed by 5 s in vacuum. Single MoF5 units are in equilibrium with larger molecules, which are taken to land as such units with no barrier.", "method": {"slab": "The slab was cut from the crystal at rev-vdW-DF2's lattice (a = 4.891 Å), and is 6.7 Å thick, with its lowest 44% of atoms held and Si outermost. In rev-vdW-DF2 it had the lowest surface energy of 15 endings of 5 low-index faces that aren't polar, each in its smallest cell, at chemical potentials midway between those of the film's equilibria with its two neighbouring solids.", "dft": "Plane-wave PAW DFT in our DFT code. Each adsorbed fragment and each step was calculated alone on a slab about 11 to 14 Å wide. Learned potentials proposed poses and paths, and rev-vdW-DF2 gave the structures and the adsorbates' harmonic vibrations. r²SCAN+rVV10, optB88-vdW and RPBE are single points on those. optB88-vdW is close kin to rev-vdW-DF2, so their agreement shows little. RPBE has no dispersion, and can leave a molecule unbound on those structures, which acts as a false barrier to its landing, so its kinetics means little for bulky precursors.", "network": "The steps were listed by rule: the loss of each ligand, the scissions of small fragments, chosen transfers of H and of ligands, and the ways to volatile products. A step outside that list may be faster. A metal complex or silane that any of our cycles doses is taken only in the pose in which it lands, even where a step makes it on the face. Some have a form that is lower by 0.2 to about 2 eV, so such a step can be far too slow. A larger ligand breaks down only by the one or two routes that a rough search with the learned potential PET-MAD found easiest, and takes H in one order. That choice matters: for one Ru precursor, adding other cycles' carbon fragments cut the growth 7 to 600 times, and the precursor's own deposition thousands of times.", "rates": "Harmonic transition-state theory, on the adsorbates' own modes less a saddle's lowest, with those under 50 cm⁻¹ raised to that, and ideal gases with their full entropy. There's no tunnelling, and equivalent paths count once. Diffusion and a molecule's landing in its adsorbed state are assumed to have no barrier. An atom joins or leaves a solid, with no barrier, as a bare adatom. On a flat face a lone one usually lies well above the solid, so the last ligand may leave more easily at a real step or island. A metal atom can also do so with one of the face's O, as at a kink, and in a further run with one halogen. Either can give etching, which may or may not be real. Where DFT's layers of a compound film's own elements, or of Al or Zn, gather into islands, atoms also pass straight between those and the solids, which can speed etching as well as growth, though a step's values are a lone adatom's. Other atoms first have to leave theirs.", "simulation": "Our own mean-field rate equations, with 15 sites a nm² and nothing fitted to measurements, ran from the clean face for up to 100 cycles. Residues can go on building up for thousands, so even a growth that isn't marked as still changing may later fall, or stop. By-products never return, one with a metal, Si or B but no C or H leaves no faster than its vapour pressure in that functional allows (where it isn't also a reactant, and the calculated solids and 100 Pa of O2 can make it up; RPBE's is often many powers of ten above the others', and can give false etching), and the face keeps its structure. In a cycle, residues stay on top and block the face, and a solid that their chemical potentials favour is only noted. The precursor was also run by itself, on the steps that all its cycles on this face share, and once more with its metal's carbides, nitrides, oxides and phosphides free to grow and one atomic layer of the film within reach. Any carbon of its own can also become graphite, with no barrier, in a third such run, and in no other. In those three its own O, and its N except on a nitride, are crowded as its other fragments are. No other solid has a surface of its own, so the model can miss the growth of an oxide that ends a real window. The cycles ended sooner only where they repeated exactly, or were very slow to integrate. Any others are marked as still changing if their deposit varied by over 5% plus 0.005 atoms a nm² in the last 30, unless they swing. A swing's mean can depend on the time steps. The metal and each calculated compound of the film's two elements can grow, with no barrier to nucleation or to mixing, though a bare metal atom reaches a compound only through its pure solid, and one atomic layer of the earlier film can react in each cycle, or in the whole of a reactant's run by itself. Many windows rest on that depth. Si or B that nothing takes up stays adsorbed, so its dose limits itself by assumption. Bare foreign adatoms that are under 1e-20 a site name no solid, unless the face also holds islands of them, or bare carbon chains.", "crowding": "A fragment's binding weakens as in DFT's layers of it, or of one with the same two or more atoms other than H, and steeply beyond the densest, which a small cell can make too sharp for a large ligand. Any other, and NH3, is raised by the layer's spreading pressure times its van der Waals footprint, and if it's volatile by at most its binding. Any attraction in DFT's layers is left out, unless single atoms gather into islands. A gas with a calculated vapour pressure counts as volatile above 1e-4 Pa, a sharp switch that can itself start or stop the growth. Only this cycle's own layers lend their curves, so another cycle on this face may crowd the same fragment differently. A molecule that may lie on top of the layer takes almost no room, so one that evaporates slowly can pile up past a layer. A metal complex's saddle is raised as its reactants are, and any other by the mean of its two sides. There are no hydrogen bonds between unlike species, so NH3 and H2O are hindered too much. In 5678 of our rev-vdW-DF2 calculations of a fragment or a saddle in a layer of another, made after this rule was chosen, the mean rise was 0.52 eV, and 0.80 eV by this rule, whose mean error was 0.50 eV (77% of the rises' mean size). 40% of those layers were of O, CO, Cl or F, and 75% on pure metals. A full layer can jam, since a step's products need their whole size in it, which can give a false lack of growth. Growth can be very sensitive to those sizes: making one residue 7% smaller cut one cycle's a hundredfold, and giving fragments that differ only in H their own sizes, in place of one, moved some onsets by over 200 K, in several functionals alike. The model also assumes that H crowds only H, that bare metal atoms crowd only each other, that a co-reactant's own O, N, halogen, Si, B, Al or Zn species crowd only each other (but for O beside a halide or oxide precursor), and that all the rest crowd each other. In DFT's layers those groups do crowd each other. The assumption stands in for a real layer's defects and for reactions on top of it, so the groups' amounts can add up to more than a real face holds. One further run has a single group. Where a layer was calculated in two cells, and its lone fragment binds more strongly in the wider one than in the narrower, that gain is left out, as is any smaller repulsion."}, "checks_against_measurements": ["This model missed our pass mark against published processes (70% of each outcome right, and temperatures within 50 K, better than guessing their median and 75% in order). So did an earlier version, whose cases guided its changes. It ran at its own doses, on flat faces, and is fitted to no case, but wasn't built blind to any. Growth counted, self-limited or not, at any temperature that the paper tried, unless one foreign solid stayed favoured. The figures are rev-vdW-DF2's. Its new cases are too few for a pass. Of 6 processes that grew the metal, it grew it in 3, but all of those are just old cases with one more dose. In 6 that grew an oxide or a nitride, it grew no metal, but nothing else either. For 7 precursors, its temperatures of decomposition were a mean 219 K from the published ones (42% of the absolute temperature; +162 K with its sign), or 120 K (23%; +40 K) if their carbon can become graphite, against 85 K for guessing their median. Many of the published ones are only upper bounds, and one is disputed. On the old cases, which are no test of the changes, it grew the metal in 19 of the 24 that did (RPBE in 4, and rev-vdW-DF2 in 2 if every adsorbate crowds every other), and wrongly in 3 of the 11 that didn't. It was off by 78 K (16%; +58 K) in 18 lowest reported temperatures of growth, against 47 K for guessing, and by 267 K (50%; +255 K) in 8 of decomposition, or 126 K (24%; +37 K) with graphite, against 86 K. Temperatures outside 50 to 650 °C count as those ends, and without graphite 9 of the 15 precursors didn't decompose below 650 °C. Most of the processes that grew the metal burn the ligands of Ru, Rh or Ir, and none confirms the model's growth from a chloride, or of a silicide or an aluminide.", "Against the tabulated enthalpies of 26 whole reactions of 12 precursors (halides, carbonyls and RuO₄), for each molecule of precursor, the mean absolute error was 1.57 eV (47% of the mean size) in rev-vdW-DF2, 1.59 (47%) in r²SCAN+rVV10, 1.94 (57%) in optB88-vdW and 1.76 (52%) in RPBE. Every one was too far uphill in every method, so the methods' spread doesn't show this error. VASP repeated three of them in all but RPBE, and was a further 0.05 to 0.36 eV uphill (2% to 13% of the error). In rev-vdW-DF2, 93 differences between them of over 0.3 eV (5.1 on average) were 15% off, and 95% had the right sign. So rev-vdW-DF2 missed our pass mark (0.5 eV and 15%). For 3 that burn two precursors' ligands, the mean absolute error was 5.53 eV (8.9% of the mean size) in rev-vdW-DF2, 4.46 (7.1%) in r²SCAN+rVV10, 5.67 (9.1%) in optB88-vdW and 4.88 (7.8%) in RPBE. So rev-vdW-DF2 missed our pass mark (the same).", "Against 15 barriers of small molecules on Ru, Rh, Ir and NiAl, derived from measurements (three are those of functionals that match molecular beams, one of them RPBE), the mean absolute error was 0.41 eV (46% of the mean size) in rev-vdW-DF2, 0.50 (55%) in r²SCAN+rVV10, 0.35 (39%) in optB88-vdW and 0.16 (18%) in RPBE. On average rev-vdW-DF2 put the 7 from the gas 0.56 eV (77%) too low, the 5 splittings on the surface 0.29 eV (31%) too low and the 3 recombinations 0.28 eV (22%) too high. In rev-vdW-DF2, 29 differences between them of over 0.2 eV (0.87 on average) were 58% off, and 86% had the right sign. So rev-vdW-DF2 missed our pass mark (0.2 eV and 25%, with differences under 50% off and 85% right in sign). RPBE met it. Trends between faces are barely tested. No measured case had a halogen, a precursor or a large ligand, or was on Mo or a silicide.", "Against 9 binding energies of H, O and small molecules on Ru, Rh and Ir, derived from measurements, the mean absolute error was 0.33 eV (29% of the mean size) in rev-vdW-DF2, 0.49 (43%) in r²SCAN+rVV10, 0.33 (29%) in optB88-vdW and 0.29 (25%) in RPBE. In rev-vdW-DF2, all of them were too strong. RPBE's error is mostly that of NH₃ and two alkanes, which it binds too weakly or not at all. In rev-vdW-DF2, 7 differences between them of over 0.2 eV (0.61 on average) were 25% off, and 100% had the right sign. So rev-vdW-DF2 missed our pass mark (0.2 eV and 25%, with differences under 50% off and 85% right in sign). Trends between faces are barely tested. No measured case had a halogen, a precursor or a large ligand, or was on Mo or a compound."], "this_network": {"fragments": 71, "steps": {"with a saddle": 110, "with no saddle on their lowest proposed path": 2, "with an estimated top": 1, "dropped, since a fragment of theirs falls apart by itself": 1}, "layers": 17}, "how_steps_are_given": "Each functional's list is the reaction energy and the barrier (electronic, in eV), and log10 of the rate constant per second at 200, 300 and 400 °C. All are for the bare face, and count from reactants that lie apart, so crowding changes them. A rate is the constant times each reactant's coverage, and a landing's is for one site at its dose's pressure. The bonds and the prefactor are rev-vdW-DF2's, and the prefactor goes with the electronic barrier at 300 °C. The lists of fastest steps rank only scissions, chosen transfers and desorption, and not additions or most other reverse steps, which may be faster.", "cycle": {"simulation": "rev-vdW-DF2's at 300 °C", "outcome": "self-limited growth, off the film's composition, with solid C favoured; a dose converts or removes nearly all of the main solid within reach, so the amounts may depend on that assumed depth", "its last cycle's balance for each Mo atom, to two figures, without traces but with side reactions, which an endless supply of gas can make huge": "2.6 MoF5(g) + 3.9 SiH3N(CH3)2(g) → MoSi2(s) + 1.6 MoF4(g) + 1.4 SiF4(g) + 3.6 CH3NCH2(g) + 0.42 SiF2(g) + 0.12 C2H2(g) + 0.24 HCN(g) + 8.1 H2(g)", "doubt": "For its gases to leave at 300 °C, the model's crowding has to weaken their binding: MoF4's by at least 1.1 eV. On a real face they may stay, or react in another way.", "route": "One closed route along that cycle's net flows, for one unit of MoSi2. Others run beside it, so its net reaction needn't be the balance.", "net": {"reaction": "MoF5(g) + 13/4 SiH3N(CH3)2(g) → MoSi2(s) + 5/4 SiF4(g) + 13/4 CH3NCH2(g) + 13/2 H2(g)", "electronic energy, and free energy at 200, 300 and 400 °C with each gas at 1 bar, in eV": {"rev-vdW-DF2": [-2.8, -7.07, -7.8, -8.55], "r²SCAN+rVV10": [-2.59, -6.86, -7.6, -8.34], "optB88-vdW": [-2.26, -6.53, -7.26, -8.01], "RPBE": [-2.66, -6.92, -7.66, -8.41]}, "agreement": "The functionals agree on the sign at 300 °C, where they differ by up to 0.54 eV, or 7% of its mean size.", "by_other_methods": {"about": "Enthalpy at 298 K, partly from measurement. The gases and the solid's free atoms are in each method, in Gaussians, with rev-vdW-DF2's vibrations. The atoms condense by their elements' measured enthalpies of sublimation (CRC Handbook, 2000), and a compound forms from its elements in rev-vdW-DF2. It has no spin–orbit coupling, whose lowering of a heavy atom would put deposition further downhill. No rate or simulation uses it. Against the tabulated enthalpies of 12 reductions of gaseous halides and oxides by H₂, the mean absolute error was 0.46 eV (20% of the mean size) in ωB97M-V, 0.55 (23%) in ωB97M(2) and 0.35 (15%) in CCSD(T). So ωB97M-V missed our pass mark (0.5 eV and 15%). On the 26 reactions by which the slabs' methods were checked, the mean absolute error was 0.72 eV (21% of the mean size) in ωB97M-V, 0.85 (25%) in ωB97M(2) and 0.32 (9.4%) in CCSD(T). On the 3 that burn ligands, the mean absolute error was 1.68 eV (2.7% of the mean size) in ωB97M-V, 1.68 (2.7%) in ωB97M(2) and 0.32 (2.1%) in CCSD(T) (on the 1 that gave a value). No scored case had Rh or Ir.", "enthalpy_at_25_°C_eV": {"CCSD(T)": -5.51, "ωB97M-V": -4.43, "ωB97M(2)": -4.29}}}, "doses": [{"dose": "MoF5", "sum": "MoF5(g) + 5/4 Si* → Mo(s) + 5/4 SiF4(g)", "steps": [{"step": "MoF5(g) → MoF5*", "rev-vdW-DF2": [-2.89, 0.0, 3.8, 3.7, 3.7], "r²SCAN+rVV10": [-3.13, 0.0, 3.6, 3.7, 3.7], "optB88-vdW": [-2.91, 0.0, 3.8, 3.7, 3.7], "RPBE": [-1.48, 0.0, 3.8, 3.7, 3.7]}, {"step": "MoF5* → MoF4* + F*", "note": "In DFT further bonds parted beyond its top.", "rev-vdW-DF2": [-0.73, 0.21, 11.0, 11.4, 11.7], "r²SCAN+rVV10": [-0.6, 0.23, 10.7, 11.2, 11.5], "optB88-vdW": [-0.73, 0.21, 10.9, 11.3, 11.6], "RPBE": [-0.98, 0.12, 12.0, 12.2, 12.3], "bonds_at_the_saddle": "Mo–F 2.96 Å", "log10_prefactor": 13.2}, {"step": "MoF4* → MoF3* + F*", "rev-vdW-DF2": [-0.45, 0.13, 11.2, 11.4, 11.6], "r²SCAN+rVV10": [-0.43, 0.14, 11.1, 11.3, 11.5], "optB88-vdW": [-0.45, 0.13, 11.2, 11.4, 11.6], "RPBE": [-0.55, 0.16, 10.8, 11.1, 11.3], "bonds_at_the_saddle": "Mo–F 3.04 Å", "log10_prefactor": 12.6}, {"step": "MoF3* → MoF2* + F*", "note": "In DFT further bonds parted beyond its top.", "rev-vdW-DF2": [-0.08, 0.08, 12.7, 12.9, 13.0], "r²SCAN+rVV10": [0.05, 0.09, 12.6, 12.8, 12.9], "optB88-vdW": [-0.08, 0.1, 12.5, 12.7, 12.8], "RPBE": [-0.26, 0.0, 13.0, 13.1, 13.1], "bonds_at_the_saddle": "Mo–F 2.54 Å", "log10_prefactor": 13.6}, {"step": "MoF2* → MoF* + F*", "rev-vdW-DF2": [-0.5, 0.07, 11.7, 11.8, 11.9], "r²SCAN+rVV10": [-0.52, 0.09, 11.5, 11.6, 11.7], "optB88-vdW": [-0.49, 0.08, 11.6, 11.8, 11.9], "RPBE": [-0.54, 0.09, 11.5, 11.6, 11.8], "bonds_at_the_saddle": "Mo–F 1.99 Å", "log10_prefactor": 12.4}, {"step": "MoF* → Mo* + F*", "rev-vdW-DF2": [0.46, 1.07, 0.5, 2.5, 3.9], "r²SCAN+rVV10": [0.5, 1.11, 0.0, 2.1, 3.6], "optB88-vdW": [0.44, 1.01, 1.1, 3.0, 4.3], "RPBE": [0.49, 1.1, 0.2, 2.3, 3.7], "bonds_at_the_saddle": "Mo–F 4.24 Å", "log10_prefactor": 11.9}, {"step": "Si* + F* → SiF*", "times": "5/4", "rev-vdW-DF2": [0.08, 0.58, 6.3, 7.4, 8.2], "r²SCAN+rVV10": [0.03, 0.66, 5.4, 6.7, 7.5], "optB88-vdW": [0.04, 0.57, 6.4, 7.5, 8.2], "RPBE": [0.02, 0.62, 5.8, 7.0, 7.8], "bonds_at_the_saddle": "F–Si 1.85 Å", "log10_prefactor": 12.5}, {"step": "SiF* + F* → SiF2*", "times": "5/4", "rev-vdW-DF2": [-0.15, 0.45, 7.6, 8.4, 9.0], "r²SCAN+rVV10": [-0.18, 0.47, 7.3, 8.2, 8.8], "optB88-vdW": [-0.2, 0.46, 7.5, 8.3, 8.9], "RPBE": [-0.13, 0.52, 6.8, 7.8, 8.4], "bonds_at_the_saddle": "F–Si 1.85 Å", "log10_prefactor": 12.3}, {"step": "SiF2* + F* → SiF3*", "times": "5/4", "rev-vdW-DF2": [-0.35, 0.08, 11.5, 11.7, 11.8], "r²SCAN+rVV10": [-0.41, 0.11, 11.2, 11.4, 11.6], "optB88-vdW": [-0.4, 0.08, 11.5, 11.6, 11.7], "RPBE": [-0.32, 0.17, 10.6, 10.9, 11.1], "bonds_at_the_saddle": "Si–F 2.72 Å", "log10_prefactor": 12.4}, {"step": "SiF3* + F* → SiF4*", "times": "5/4", "rev-vdW-DF2": [0.43, 1.08, 0.5, 2.5, 3.9], "r²SCAN+rVV10": [0.26, 1.06, 0.8, 2.7, 4.1], "optB88-vdW": [0.44, 1.1, 0.4, 2.4, 3.8], "RPBE": [0.26, 1.31, -1.9, 0.5, 2.2], "bonds_at_the_saddle": "Si–F 2.03 Å", "log10_prefactor": 12.0}, {"step": "SiF4* → SiF4(g)", "times": "5/4", "rev-vdW-DF2": [0.21, 0.21, 13.0, 13.1, 13.1], "r²SCAN+rVV10": [0.28, 0.28, 12.4, 12.7, 12.9], "optB88-vdW": [0.29, 0.29, 12.2, 12.6, 12.8], "RPBE": [-0.1, 0.0, 13.0, 13.1, 13.1], "log10_prefactor": 15.0}, {"step": "Mo* → Mo(s)", "reaction_energy_eV": {"rev-vdW-DF2": -1.19, "r²SCAN+rVV10": -1.27, "optB88-vdW": -1.19, "RPBE": -1.09}}]}, {"dose": "SiH3N(CH3)2", "sum": "Mo(s) + 13/4 SiH3N(CH3)2(g) → MoSi2(s) + 13/4 CH3NCH2(g) + 13/2 H2(g) + 5/4 Si*", "steps": [{"step": "SiH3N(CH3)2(g) → SiH3N(CH3)2*", "times": "13/4", "rev-vdW-DF2": [-2.26, 0.0, 5.0, 4.9, 4.9], "r²SCAN+rVV10": [-2.46, 0.0, 5.0, 4.9, 4.9], "optB88-vdW": [-2.1, 0.0, 5.0, 4.9, 4.9], "RPBE": [-1.1, 0.0, 5.0, 4.9, 4.9]}, {"step": "SiH3N(CH3)2* → SiH2N(CH3)2* + H*", "times": "13/4", "rev-vdW-DF2": [0.24, 0.24, 10.7, 11.2, 11.5], "r²SCAN+rVV10": [0.29, 0.29, 10.2, 10.8, 11.2], "optB88-vdW": [0.26, 0.26, 10.5, 11.0, 11.4], "RPBE": [0.28, 0.28, 10.3, 10.9, 11.3], "bonds_at_the_saddle": "Si–H 2.33 Å", "log10_prefactor": 13.3}, {"step": "SiH2N(CH3)2* → SiHN(CH3)2* + H*", "times": "13/4", "rev-vdW-DF2": [0.35, 0.35, 9.4, 10.1, 10.6], "r²SCAN+rVV10": [0.38, 0.38, 9.0, 9.8, 10.3], "optB88-vdW": [0.36, 0.36, 9.2, 10.0, 10.5], "RPBE": [0.46, 0.46, 8.2, 9.1, 9.7], "bonds_at_the_saddle": "Si–H 2.53 Å", "log10_prefactor": 13.1}, {"step": "SiHN(CH3)2* → SiN(CH3)2* + H*", "times": "13/4", "rev-vdW-DF2": [0.27, 0.28, 10.6, 11.1, 11.5], "r²SCAN+rVV10": [0.28, 0.28, 10.5, 11.0, 11.4], "optB88-vdW": [0.44, 0.44, 8.8, 9.6, 10.2], "RPBE": [0.31, 0.31, 10.1, 10.8, 11.2], "bonds_at_the_saddle": "Si–H 2.46 Å", "log10_prefactor": 13.6}, {"step": "SiN(CH3)2* → N(CH3)2* + Si*", "times": "13/4", "rev-vdW-DF2": [-0.09, 0.21, 11.5, 11.9, 12.1], "r²SCAN+rVV10": [-0.09, 0.24, 11.2, 11.6, 11.9], "optB88-vdW": [-0.08, 0.2, 11.6, 12.0, 12.2], "RPBE": [-0.01, 0.14, 12.3, 12.5, 12.7], "bonds_at_the_saddle": "N–Si 2.77 Å", "log10_prefactor": 13.8}, {"step": "N(CH3)2* → CH3NCH2* + H*", "times": "13/4", "rev-vdW-DF2": [0.37, 0.94, 4.1, 5.6, 6.6], "r²SCAN+rVV10": [0.41, 1.01, 3.3, 5.0, 6.1], "optB88-vdW": [0.44, 1.02, 3.2, 4.9, 6.1], "RPBE": [0.55, 1.06, 2.8, 4.6, 5.8], "bonds_at_the_saddle": "C–H 1.56 Å", "log10_prefactor": 13.9}, {"step": "CH3NCH2* → CH3NCH2(g)", "times": "13/4", "rev-vdW-DF2": [1.68, 1.68, 1.1, 4.0, 6.1], "r²SCAN+rVV10": [1.74, 1.74, 0.4, 3.5, 5.6], "optB88-vdW": [1.66, 1.66, 1.2, 4.1, 6.2], "RPBE": [0.68, 0.68, 11.7, 12.8, 13.1], "log10_prefactor": 18.8}, {"step": "5/3 Mo(s) + Si* → 1/3 Mo5Si3(s)", "times": "3/5", "reaction_energy_eV": {"rev-vdW-DF2": -0.64, "r²SCAN+rVV10": -0.76, "optB88-vdW": -0.61, "RPBE": -0.73}}, {"step": "1/7 Mo5Si3(s) + Si* → 5/7 MoSi2(s)", "times": "7/5", "reaction_energy_eV": {"rev-vdW-DF2": -0.2, "r²SCAN+rVV10": -0.25, "optB88-vdW": -0.17, "RPBE": -0.26}}, {"step": "2 H* → H2*", "times": "13/2", "rev-vdW-DF2": [-0.2, 0.04, 13.0, 13.1, 13.1], "r²SCAN+rVV10": [-0.16, 0.1, 13.0, 13.1, 13.1], "optB88-vdW": [-0.27, 0.0, 13.0, 13.1, 13.1], "RPBE": [-0.3, 0.0, 13.0, 13.1, 13.1], "bonds_at_the_saddle": "H–H 1.39 Å", "log10_prefactor": 13.4}, {"step": "H2* → H2(g)", "times": "13/2", "rev-vdW-DF2": [0.38, 0.38, 11.6, 12.2, 12.5], "r²SCAN+rVV10": [0.45, 0.45, 10.9, 11.5, 12.0], "optB88-vdW": [0.32, 0.32, 12.2, 12.6, 12.9], "RPBE": [0.16, 0.16, 13.0, 13.1, 13.1], "log10_prefactor": 15.5}]}]}, "competing_reactions": {"fastest_steps_of_each_reactant_and_ligand": {"MoF5*": [{"step": "MoF5* → MoF4* + F*", "values": "as above"}, {"step": "MoF5* + SiH3* → MoF4* + SiH3F*", "rev-vdW-DF2": [-1.02, 0.5, 7.3, 8.2, 8.9], "r²SCAN+rVV10": [-0.91, 0.54, 6.8, 7.9, 8.6], "optB88-vdW": [-1.05, 0.49, 7.3, 8.3, 8.9], "RPBE": [-1.26, 0.54, 6.8, 7.9, 8.6], "bonds_at_the_saddle": "Mo–F 2.70 Å, F–Si 2.06 Å", "log10_prefactor": 12.6}, {"step": "MoF5* + Si* → MoF4* + SiF*", "note": "Its top isn't a converged saddle, but is held where a learned potential's was.", "rev-vdW-DF2": [-0.64, 0.84, 3.8, 5.4, 6.5], "r²SCAN+rVV10": [-0.57, 1.01, 2.0, 3.9, 5.2], "optB88-vdW": [-0.69, 0.69, 5.4, 6.7, 7.6], "RPBE": [-0.96, 0.84, 3.8, 5.4, 6.5], "log10_prefactor": 12.8}, {"step": "MoF5* → MoF5(g)", "rev-vdW-DF2": [2.89, 2.89, -10.7, -5.5, -1.9], "r²SCAN+rVV10": [3.13, 3.13, -13.2, -7.6, -3.7], "optB88-vdW": [2.91, 2.91, -11.0, -5.7, -2.1], "RPBE": [1.48, 1.48, 4.3, 6.9, 8.6], "log10_prefactor": 19.9}], "SiH3N(CH3)2*": [{"step": "SiH3N(CH3)2* → SiH2N(CH3)2* + H*", "values": "as above"}, {"step": "SiH3N(CH3)2* → N(CH3)2* + SiH3*", "rev-vdW-DF2": [0.44, 1.54, -1.8, 1.0, 2.9], "r²SCAN+rVV10": [0.49, 1.66, -3.1, -0.1, 2.0], "optB88-vdW": [0.46, 1.52, -1.7, 1.1, 3.0], "RPBE": [0.46, 1.6, -2.4, 0.4, 2.5], "bonds_at_the_saddle": "N–Si 3.22 Å", "log10_prefactor": 14.5}, {"step": "SiH3N(CH3)2* → SiH3N(CH3)2(g)", "rev-vdW-DF2": [2.26, 2.26, -4.4, -0.3, 2.5], "r²SCAN+rVV10": [2.46, 2.46, -6.5, -2.0, 1.1], "optB88-vdW": [2.1, 2.1, -2.6, 1.1, 3.8], "RPBE": [1.1, 1.1, 7.9, 9.9, 11.2], "log10_prefactor": 19.6}]}, "the_precursor_alone": {"about": "One dose and purge of the precursor on the clean face at 400 °C, in rev-vdW-DF2's simulation.", "gases_given_off_less_taken_up_per_nm2": {"MoF5(g)": -12, "MoF4(g)": 6.9, "SiF4(g)": 3.8, "MoF6(g)": 0.14}, "left_on_each_nm2": {"F*": 18}, "one_of_its_routes": "MoF5(g) → MoF4(g) + F*", "steps": [{"step": "MoF5(g) → MoF5*", "values": "as above"}, {"step": "MoF5* → MoF4* + F*", "values": "as above"}, {"step": "MoF4* → MoF4(g)", "rev-vdW-DF2": [3.41, 3.41, -16.4, -10.3, -6.0], "r²SCAN+rVV10": [3.32, 3.32, -15.5, -9.5, -5.3], "optB88-vdW": [3.36, 3.36, -15.9, -9.9, -5.6], "RPBE": [2.08, 2.08, -2.3, 1.4, 4.0], "log10_prefactor": 19.7}]}, "by_thermodynamics": {"about": "Each reactant's most favourable overall reaction by itself or with the film, whatever its rate, among the calculated solids and this network's gases, by rev-vdW-DF2's free energy at 300 °C.", "MoF5": {"reaction": "5/4 Mo3Si(s) + MoF5(g) → 19/4 Mo(s) + 5/4 SiF4(g)", "electronic energy, and free energy at 200, 300 and 400 °C with each gas at 1 bar, in eV": {"rev-vdW-DF2": [-4.02, -3.92, -3.9, -3.89], "r²SCAN+rVV10": [-4.13, -4.03, -4.02, -4.0], "optB88-vdW": [-4.18, -4.08, -4.06, -4.05], "RPBE": [-3.56, -3.46, -3.45, -3.43]}, "agreement": "The functionals agree on the sign at 300 °C, where they differ by up to 0.61 eV, or 16% of its mean size."}, "SiH3N(CH3)2": {"reaction": "53/16 Mo3Si(s) + SiH3N(CH3)2(g) → 19/16 Mo5Si3(s) + 1/4 Si3N4(s) + 2 Mo2C(s) + 9/2 H2(g)", "electronic energy, and free energy at 200, 300 and 400 °C with each gas at 1 bar, in eV": {"rev-vdW-DF2": [-1.66, -4.09, -4.44, -4.81], "r²SCAN+rVV10": [-1.33, -3.76, -4.12, -4.48], "optB88-vdW": [-1.66, -4.09, -4.44, -4.81], "RPBE": [-0.62, -3.06, -3.41, -3.78]}, "agreement": "The functionals agree on the sign at 300 °C, where they differ by up to 1.03 eV, or 25% of its mean size."}}, "decomposition_in_the_gas": {"method": "Single points in Gaussian bases in our DFT code, on PBE0-D3(BJ) structures, for the single steps that a search with the learned potential OrbMol-v2 found likeliest. Saddles have transition-state theory's rates, and bonds that break without one a ceiling, from rejoining at every collision. The rates are for 10 Pa of the vapour in 100 Pa of N2, and are forward ones alone, so less is lost where the products rejoin. Surfaces, chains and routes of several steps aren't counted, and can be far faster. Against 5 measured rates of silanes' and aluminium alkyls' eliminations at high pressure, the rates were off by a mean factor of 18.1 in ωB97M-V, 19.8 in PBE0-D3(BJ) and 86.0 in r²SCAN-D4. As free-energy barriers, in ωB97M-V, 8 differences between them of over 0.2 eV (0.68 on average) were 29% off, and 100% had the right sign. So ωB97M-V missed our pass mark (tenfold, with differences under 50% off and 85% right in sign). No transition metal's rate was checked, nor the slowing at low pressure. These rates aren't in the simulation.", "MoF5": {"fastest_at_400_°C": "MoF5 → MoF4 + F", "log10 of a ceiling on the calculated channels' forward rate per second at 200, 300 and 400 °C": {"ωB97M-V": [-25.5, -18.1, -12.9], "PBE0-D3(BJ)": [-25.1, -17.8, -12.7], "r²SCAN-D4": [-29.7, -21.5, -15.8], "ωB97M(2)": [-26.7, -18.9, -13.6], "CCSD(T)": [-25.3, -17.9, -12.8]}, "notes_on_the_results": {"doubts": ["The splitting of Mo2F10 or Mo3F15 isn't counted as decomposition. In ωB97M-V, 0.483% of the formula units in 10 Pa are single MoF5 at 100 °C, and 100% at 400 °C. The total lacks their reactions with each other, and the oligomers' own channels."]}}, "SiH3N(CH3)2": {"fastest_at_400_°C": "SiH3N(CH3)2 → SiHN(CH3)2 + H2", "log10 of the calculated channels' forward rate per second at 200, 300 and 400 °C": {"ωB97M-V": [-14.8, -9.8, -6.3], "PBE0-D3(BJ)": [-13.4, -8.7, -5.3], "r²SCAN-D4": [-12.9, -8.3, -4.9], "ωB97M(2)": [-15.8, -10.6, -7.0], "CCSD(T)": [-15.0, -10.0, -6.5]}}}}, "simulated_growth": {"about": "Simulated every 25 °C. Growth is the metal's atoms a nm² in the last cycle, and counts from 0.15. It's unlimited, as in chemical vapour deposition, if it's over 30 or if a dose of the precursor by itself still deposits over a quarter as much after 200 to 1,900 s of it, on the shared steps, which lack any traps or routes that this cycle's add. That deposit may then still be changing, by tenfold or more. What one reactant deposits otherwise is named at about that share, and etching is a net loss of the metal. Such rates assume an endless supply of gas. Self-limited growth needn't be saturated, since the cycle may clear the residues that stop a reactant by itself. A window is where growth is self-limited, the metal's share of the deposit is within 9 at.% of the film's, the precursor doesn't go on depositing with its residues, and no foreign solid is named. One is named only if it's favoured at the end of every dose (in unlimited growth, of the precursor's), among the elements and the incomplete set of compounds, nearly all binary, that were calculated. The face also has to hold over one atom a nm² of each of its foreign elements, even if only in whole ligands, so a solid may be favoured within a window too. Of several, the one that gains most for each of its atoms is named, though another may be more stable. Where the cycles swing, and no solid passes that test in all of them, one that passes it in over half of them is named. All four functionals put every checked deposition from a halide, a carbonyl or RuO4 too far uphill, by about half of its enthalpy's mean size, so a lack of growth, or etching, may be false even where they agree.", "doubt": "MoF4 leaves as fast as its vapour pressure in the model allows at 100 °C in rev-vdW-DF2; 200 to 250 °C in r²SCAN+rVV10; 150 to 200 °C in optB88-vdW. That rate is an upper bound, and the pressure can be several powers of ten off, so any etching, onset or end of growth there is unsure. In rev-vdW-DF2 at 225 to 400 °C a dose converts or removes nearly all of the main solid in the one layer within reach, so with a deeper reach it might go on. Near or below the simulated amounts of F*, DFT's layers rebuild the face or react, so their saturation is unsure, and a real face may go on reacting.", "rev-vdW-DF2": {"outcomes": {"50 to 75 °C": "no growth of Mo3Si", "100 °C": "no growth of Mo3Si, with solid C favoured", "125 to 175 °C": "no growth of Mo3Si, with solid Si3N4 favoured", "200 °C": "self-limited growth, off the film's composition, with solid C favoured", "225 to 650 °C": "self-limited growth, off the film's composition, with solid C favoured; a dose converts or removes nearly all of the main solid within reach, so the amounts may depend on that assumed depth"}, "°C": [100, 150, 200, 250, 300, 350, 400], "Mo in a cycle": [0.14, 0.063, 0.3, 13, 14, 16, 16], "Si in a cycle": [0.27, 0.13, 0.6, 26, 28, 32, 33], "Mo from the precursor alone": [0, 0, 0, 0, 0, 0, 0], "still_changing_in_the_last_cycle": "100 °C", "earlier_cycles_that_did_grow_where_the_last_doesn't,_if_ten_or_more": {"100 °C": 78, "125 °C": 27}, "at_175_°C_where_the_cycles_give_no_growth": {"left_on_each_nm2": {"Si*": 14, "C2*": 7.4, "N*": 2.5}, "most_limiting_step": "MoF* → Mo* + F*, in the dose and purge of MoF5. Its barrier on the bare face is 1.07 eV. Made ten times faster both ways, it raises the growth a few cycles later from 0.1 to 0.67, the most of 17 tried that pile up no residue. Over the last 20 of 200 more cycles the mean growth is 0.66 with that haste, and 0.1 without. It makes a bare adatom, which real growth may not need."}}, "r²SCAN+rVV10": {"outcomes": {"50 °C": "no growth of Mo3Si, with solid C favoured", "75 °C": "no growth of Mo3Si", "100 to 125 °C": "no growth of Mo3Si, with solid SiC favoured", "150 to 200 °C": "no growth of Mo3Si, with solid Si3N4 favoured", "225 °C": "self-limited growth, off the film's composition, with solid Si3N4 favoured", "250 to 650 °C": "self-limited growth, off the film's composition, with solid C favoured; a dose converts or removes nearly all of the main solid within reach, so the amounts may depend on that assumed depth"}, "°C": [100, 150, 200, 250, 300, 350, 400], "Mo in a cycle": [0.064, 0.054, 0.094, 11, 11, 12, 13], "Si in a cycle": [0.13, 0.11, 0.19, 22, 22, 24, 26], "Mo from the precursor alone": [0, 0.0075, 0, 0, 0, 0, 0], "still_changing_in_the_last_cycle": "125 °C", "earlier_cycles_that_did_grow_where_the_last_doesn't,_if_ten_or_more": {"125 °C": 27}, "at_200_°C_where_the_cycles_give_no_growth": {"left_on_each_nm2": {"Si*": 14, "C2*": 7.4, "N*": 2.4}, "most_limiting_step": "MoF* → Mo* + F*, in the dose and purge of MoF5. Its barrier on the bare face is 1.11 eV. Made ten times faster both ways, it raises the growth a few cycles later from 0.094 to 0.68, the most of 18 tried that pile up no residue. Over the last 20 of 200 more cycles the mean growth is 0.72 with that haste, and 0.093 without. It makes a bare adatom, which real growth may not need."}}, "optB88-vdW": {"outcomes": {"50 °C": "no growth of Mo3Si, with solid C favoured", "75 °C": "self-limited growth, off the film's composition", "100 to 125 °C": "self-limited growth, off the film's composition, with solid SiC favoured", "150 °C": "self-limited growth, off the film's composition, with solid SiC favoured; a dose converts or removes nearly all of the main solid within reach, so the amounts may depend on that assumed depth", "175 to 650 °C": "self-limited growth, off the film's composition, with solid C favoured; a dose converts or removes nearly all of the main solid within reach, so the amounts may depend on that assumed depth"}, "°C": [100, 150, 200, 250, 300, 350, 400], "Mo in a cycle": [1.2, 6.2, 16, 14, 14, 16, 17], "Si in a cycle": [2.4, 12, 32, 29, 29, 33, 34], "Mo from the precursor alone": [0.022, 0.075, 0, 0, 0, 0, 0], "where_the_layer_swings_from_cycle_to_cycle_so_that_the_last_ones'_mean_is_given": "150 to 175 and 350 °C", "at_50_°C_where_the_cycles_give_no_growth": {"left_on_each_nm2": {"MoF*": 5.3, "SiF2N(CH3)2*": 2.9}, "most_limiting_step": "MoF* → Mo* + F*, in the dose and purge of SiH3N(CH3)2. Its barrier on the bare face is 1.01 eV. Made ten times faster both ways, it raises the growth a few cycles later from 0.015 to 0.15, the most of 18 tried that pile up no residue. Over the last 20 of 200 more cycles the mean growth is 0.15 with that haste, and 0.015 without. It makes a bare adatom, which real growth may not need."}}, "RPBE": {"outcomes": {"50 °C": "no growth of Mo3Si, with solid C favoured; a dose converts or removes nearly all of the main solid within reach, so the amounts may depend on that assumed depth", "75 to 175 °C": "no growth of Mo3Si; a dose converts or removes nearly all of the main solid within reach, so the amounts may depend on that assumed depth", "200 to 400 °C": "self-limited growth, off the film's composition; a dose converts or removes nearly all of the main solid within reach, so the amounts may depend on that assumed depth", "425 to 650 °C": "etching; a dose converts or removes nearly all of the main solid within reach, so the amounts may depend on that assumed depth"}, "°C": [100, 150, 200, 250, 300, 350, 400], "Mo in a cycle": [0, 0, 2.3, 4.8, 6.7, 7.7, 6.1], "Si in a cycle": [0, 0.0078, 4.7, 9.7, 13, 15, 12], "Mo from the precursor alone": [0, 0, 0, 0, 0, "etches all within reach", "etches all within reach"], "at_175_°C_where_the_cycles_give_no_growth": {"left_on_each_nm2": {"Si*": 6.8}, "most_limiting_step": "SiF3* + F* → SiF4*, in the dose and purge of MoF5. Its barrier on the bare face is 1.31 eV. Made ten times faster both ways, it raises the growth a few cycles later from 0.05 to 2.9, the most of 28 tried that pile up no residue. Over the last 20 of 200 more cycles the mean growth is 2.9 with that haste, and 0.05 without."}}, "rev-vdW-DF2, if every adsorbate crowds every other": {"50 °C": "no growth of Mo3Si", "75 °C": "no growth of Mo3Si, with solid C favoured", "100 °C": "self-limited growth, off the film's composition, with solid Si3N4 favoured", "125 to 175 °C": "self-limited growth, off the film's composition", "200 to 275 °C": "no growth of Mo3Si", "300 to 450 °C": "self-limited growth, off the film's composition; a dose converts or removes nearly all of the main solid within reach, so the amounts may depend on that assumed depth", "475 to 525 °C": "no growth of Mo3Si", "550 to 650 °C": "self-limited growth, off the film's composition; a dose converts or removes nearly all of the main solid within reach, so the amounts may depend on that assumed depth"}, "rev-vdW-DF2, if a metal atom can join or leave the film with one halogen, as at a kink": {"50 to 475 °C": "self-limited growth, off the film's composition, with solid C favoured; a dose converts or removes nearly all of the main solid within reach, so the amounts may depend on that assumed depth", "500 to 650 °C": "etching, with solid C favoured; a dose converts or removes nearly all of the main solid within reach, so the amounts may depend on that assumed depth"}}, "one_simulated_cycle": {"about": "Cycle 100 of rev-vdW-DF2's simulation at 300 °C, on each nm². Only the largest amounts are given.", "doses": [{"dose": "MoF5", "gases_given_off_less_taken_up": {"MoF5(g)": -38, "MoF4(g)": 23, "SiF4(g)": 20, "SiF2(g)": 5.8, "MoF6(g)": 0.0068}, "left_after_its_purge": {"C2*": 6.8, "F*": 2.0}, "change_in_solids": {"Mo(s)": 19, "MoSi2(s)": -5.0}}, {"dose": "SiH3N(CH3)2", "gases_given_off_less_taken_up": {"H2(g)": 120, "SiH3N(CH3)2(g)": -55, "CH3NCH2(g)": 52, "HCN(g)": 3.4, "C2H2(g)": 1.6, "SiHF3(g)": 0.54, "SiH2F2(g)": 0.12}, "left_after_its_purge": {"Si*": 16, "C2*": 6.8}, "change_in_solids": {"MoSi2(s)": 19, "Mo(s)": -19}}]}, "simulated_window_up_to_400_°C": {"rev-vdW-DF2": "none", "r²SCAN+rVV10": "none", "optB88-vdW": "none", "RPBE": "none", "agreement": "No functional has one.", "rev-vdW-DF2, if every adsorbate crowds every other": "none", "rev-vdW-DF2, if a metal atom can join or leave the film with one halogen, as at a kink": "none", "self-limited growth, without the window's other conditions": {"rev-vdW-DF2": "200 to 400 °C", "r²SCAN+rVV10": "225 to 400 °C", "optB88-vdW": "75 to 400 °C", "RPBE": "200 to 400 °C"}}}